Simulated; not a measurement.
{"formula": "Y2CH2", "space_group": "P-3m1", "property": "Seebeck coefficient against doping and temperature", "of": {"carriers": "holes"}, "method": {"name": "Boltzmann equation at a constant relaxation time, on r²SCAN's bands with spin–orbit coupling", "program": "The DFT code and BoltzTraP2 26.3.1", "known_error": "In our tests on six undoped semimetals at 300 K, it had the wrong sign in four, and missed the measured coefficients by 9 to 177 μV/K. In later tests with the DFT code on ScAs and WSi₂, whose bands overlap by over 1 eV, it had the right signs, and missed their small coefficients by up to 7 μV/K. Our only test on a doped crystal whose bands overlap by over 0.1 eV in r²SCAN was Cu₃SbSe₄, which is really a semiconductor, and there it missed measured coefficients by up to 340 μV/K."}, "notes": ["BoltzTraP2 interpolated the bands from 558 k-points that symmetry leaves distinct, and misses further points near the edges by about 1 meV.", "Each mass is that of one parabolic band with as many holes and the same conductivity or Seebeck coefficient. Those are of the holes alone, and count the undoped crystal's own among them.", "The values without an axis are for grains of all orientations side by side.", "While one sign of carrier conducts, the coefficient depends on how the relaxation time changes with energy, and not on its length. The second set of values has scattering in proportion to the density of states, which in doped crystals missed measurements by more, nearly always falling short, and sometimes had the wrong sign. Among undoped semimetals it had the measured sign in CoSi, NbP, NbAs, TaAs and ScAs, but on r²SCAN's bands not in Fe₂VAl.", "Doping only moves the Fermi level in the static crystal's bands, which is crude at 10²¹ per cm³. Phonon drag and polarons are left out, and whether the crystal can be so doped or so heated isn't calculated."], "caution": "Some of these results are doubtful; see the notes after them.", "structure": {"cell": {"a": 3.665, "c": 6.007}, "sites": [["Y", "2d", "1/3", "2/3", 0.2245], ["C", "1a", 0, 0, 0], ["H", "2d", "1/3", "2/3", 0.6102]], "relaxed_in": "r²SCAN", "starting_structure": "a measured one, of the deuterated compound, from the Crystallography Open Database"}, "values": {"net_doping_per_cm3": [1e+18, 1e+19, 1e+20, 1e+21], "seebeck_coefficient_microvolt_per_K": {"300 K": [-27, -27, -22, 5], "600 K": [-40, -39, -29, 13], "900 K": [-45, -44, -33, 26]}, "seebeck_coefficient_with_scattering_by_density_of_states_microvolt_per_K": {"300 K": [38, 40, 57, -19], "600 K": [70, 70, 69, -32], "900 K": [65, 65, 59, -30]}, "seebeck_coefficient_by_axis_microvolt_per_K": {"a": {"300 K": [-24, -24, -19, 5], "600 K": [-33, -32, -23, 16], "900 K": [-35, -34, -24, 33]}, "c": {"300 K": [-32, -32, -26, 3], "600 K": [-49, -48, -38, 8], "900 K": [-59, -58, -46, 14]}}, "conductivity_over_relaxation_time_1e18_per_ohm_m_s": {"300 K": [29, 28, 26, 43], "600 K": [30, 30, 28, 42], "900 K": [33, 32, 31, 39]}, "conductivity_over_relaxation_time_by_axis_1e18_per_ohm_m_s": {"a": {"300 K": [25, 25, 23, 40], "600 K": [26, 26, 25, 38], "900 K": [28, 28, 27, 36]}, "c": {"300 K": [36, 36, 33, 50], "600 K": [38, 38, 35, 48], "900 K": [42, 41, 39, 45]}}, "undoped_seebeck_coefficient_microvolt_per_K": {"300 K": -27, "600 K": -40, "900 K": -45}, "undoped_seebeck_coefficient_with_scattering_by_density_of_states_microvolt_per_K": {"300 K": 38, "600 K": 70, "900 K": 65}, "undoped_seebeck_coefficient_by_axis_microvolt_per_K": {"a": {"300 K": -24, "600 K": -33, "900 K": -35}, "c": {"300 K": -32, "600 K": -49, "900 K": -59}}, "undoped_conductivity_over_relaxation_time_1e18_per_ohm_m_s": {"300 K": 29, "600 K": 30, "900 K": 33}, "undoped_conductivity_over_relaxation_time_by_axis_1e18_per_ohm_m_s": {"a": {"300 K": 25, "600 K": 26, "900 K": 28}, "c": {"300 K": 36, "600 K": 38, "900 K": 42}}, "undoped_carriers_of_each_sign_per_cm3": {"300 K": 2.1e+20, "600 K": 2.4e+20, "900 K": 2.8e+20}, "fermi_level_below_the_valence_band_top_eV": {"300 K": [0.48, 0.49, 0.51, 0.98], "600 K": [0.51, 0.51, 0.53, 0.95], "900 K": [0.53, 0.54, 0.56, 0.89]}, "conductivity_mass_in_electron_masses": {"300 K": [0.34, 0.34, 0.35, 0.65], "600 K": [0.35, 0.36, 0.37, 0.68], "900 K": [0.38, 0.38, 0.4, 0.73]}, "seebeck_mass_in_electron_masses": {"300 K": [0.25, 0.25, 0.25, 0.15], "600 K": [0.25, 0.25, 0.26, 0.21], "900 K": [0.26, 0.26, 0.26, 0.32]}, "highest_power_factor_over_relaxation_time_1e10_W_per_m_K2_s": {"300 K": 0.55, "600 K": 1.5, "900 K": 2.6}, "doping_at_that_power_factor_per_cm3": {"300 K": 4e+20, "600 K": 6e+20, "900 K": 1e+21}, "seebeck_coefficient_at_that_power_factor_microvolt_per_K": {"300 K": 14, "600 K": 21, "900 K": 26}, "overlap_of_these_bands_eV": 0.57}, "ground_state": {"method": "r²SCAN", "program": "dft", "energy_above_hull_meV_per_atom": 0, "magnetic_order": "none"}, "notes_on_the_results": {"notes": ["The undoped crystal's own electrons and holes change the coefficient by 10 μV/K or more up to 10²⁰ per cm³ at 300 K, up to 10²⁰ at 600 K and up to 10²⁰ at 900 K, and the second set's often at heavier doping and lower temperature too. Those values, of which some even have their sign reversed, hang on the overlap, and on giving electrons and holes the same relaxation time. r²SCAN can close a real gap. HSE06 gives these bands no gap.", "The bands have an overlap of 0.57 eV, against an overlap of 0.57 eV without spin–orbit coupling. A narrow gap or an overlap can change much with the method, and these results with it.", "Within 0.3 eV of their top, the valence bands have maxima at Γ (one valley).", "If the real crystal has a gap, even HSE06 may leave it too narrow or closed, since the structure was relaxed without one, which can move the bonds that set it.", "The undoped values hang on the overlap, and the coefficient above all on the assumption that electrons and holes have the same relaxation time. At 300, 600 and 900 K the two sets disagree even in its sign, so the bands alone don't settle it.", "The highest power factor is sought among the dopings of 10¹⁷ to 10²¹ per cm³ that give the coefficient the carriers' own sign, and leave the Fermi level within 0.5 eV of the overlap. At 900 K it is still rising at one of those limits. At 300, 600 and 900 K its coefficient is under 100 μV/K in size, so the carriers' own conduction of heat would leave a poor thermoelectric."]}, "run_times": {"this_property": ["r²SCAN+SOC single point with band energies, 3 runs (5 atoms, 847 k-points): from 9 s (bands at 72 k-points) to 11 s (bands at 261 k-points) on 16 vCPUs (Intel Xeon), summing to 30 s.", "BoltzTraP2, band interpolation and Boltzmann transport (5 atoms, 4 bands, 558 irreducible k-points): 10 s on 4 vCPUs (AMD EPYC).", "BoltzTraP2, band interpolation and search for valleys (5 atoms, 4 bands, 558 irreducible k-points): 8 s on 4 vCPUs (AMD EPYC).", "Together these used 9.2 vCPU-minutes."]}}